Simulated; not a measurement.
{"material": "amorphous La₅₆Hf₄₄ oxide", "family": "amorphous high-κ oxides", "design": {"base": "Hf", "second": "La", "second_percent": 56, "third": null, "third_percent": 0, "fourth": null, "fourth_percent": 0, "nitrogen": 0}, "nominal_atomic_percent": {"Hf": 16.18, "La": 20.59, "O": 63.24}, "method": "One cell of this glass, which learned potentials quenched from the melt and DFT then relaxed. One cell's values scatter about the glass's. Springs kept the hot anions from pairing. So fast a quench leaves more disorder than a real glass has, and the composition may really crystallise or unmix. VASP then calculated the cells in r²SCAN+rVV10 at one k-point, without spin. A cell counts as relaxed if no force is over 0.15 eV/Å. A learned potential proposes how the ions follow a strain or a field, and directions in which it slides are pinned. That can leave one cell's modulus a fifth too high. The moduli are Voigt's averages, an upper bound. Neighbours are counted within 1.32 times the cation's usual distance to its three nearest anions, and their means are over the cations. The mean bond length averages each kind of bond's median. The formation energy is from the elements' crystals and molecules, whose runs had their own cutoff and k-meshes, with no correction. The electrons' responses are plain r²SCAN's. The spectrum is of independent electrons on a finer mesh, with the empty bands raised by HSE06's shift. Tauc's line is fitted where α is 30,000 to 200,000 per cm, and no gap is given where it ends well below the cells' lowest transitions. The index is at 633 nm, from ε∞ in a finite field, with that spectrum's dispersion.", "check_against_measurements": {"summary": "Against measurements on dense films and bulk glasses of oxides and oxynitrides, this method's mean error, and its root-mean-square error in a change, were: density 1% low and 5% (45 cases); Young's modulus 18% low and 21% (29 cases); index 1% high and 3% (34 cases); dielectric constant κ 3% low and 37% (76 cases); Tauc gap 13% low and 23% (31 cases, and 1 with no value). Over amorphous materials of all sorts, they were 1% high and 2% for 50 bond lengths, and 1% high and 13% for 53 coordination numbers. No formation energy or thermal conductivity was compared.", "properties": {"density": {"bar": "met", "least_change_taken_as_resolved": "12%"}, "Young's modulus": {"bar": "missed, with an error in a change of 21% (23% among films), against a bar of 11% and 64% for predicting no change", "least_change_taken_as_resolved": "26%"}, "refractive index": {"bar": "missed, with an error in a change of 4.1% among films, against a bar of 3.5% and 19% for predicting no change", "least_change_taken_as_resolved": "7%"}, "dielectric constant κ": {"bar": "missed, with an error in a change of 37% (45% among films), against a bar of 15% and 90% for predicting no change", "least_change_taken_as_resolved": "57%"}, "Tauc gap": {"bar": "missed, with an error in a change of 23%, against a bar of 9% and 39% for predicting no change", "least_change_taken_as_resolved": "26%"}, "mean bond length": {"bar": "missed, with an error in a change of 2.7% among films, against a bar of 2% and 22% for predicting no change", "least_change_taken_as_resolved": "4%"}, "mean coordination number": {"bar": "missed, with an error in a change of 13% (15% among films), against a bar of 10% and 69% for predicting no change", "least_change_taken_as_resolved": "17%"}}}, "known_limit": "In the comparison with measurements, five of nine films with much La or Zr had a calculated κ of 1.6 to 1.8 times the measured one, though two of LaLuO₃ had a third too little. So a rise in κ that comes from adding either may not be real.", "atoms_in_the_cell": {"Hf": 16, "La": 20, "O": 62}, "density_g_per_cm3": 7.531, "youngs_modulus_gpa": 111.173, "mean_coordination": 6.556, "mean_bond_length_angstrom": 2.32, "formation_energy_ev_per_atom": -3.776, "bulk_modulus_gpa": 99.073, "shear_modulus_gpa": 42.336, "failures": [], "structure_from_the_learned_potential": {"cubic_cell_side_angstrom": 11.354, "positions_angstrom": {"Hf": [[1.692, 5.098, 3.007], [9.677, 0.539, 4.252], [0.619, 7.227, 0.934], [5.599, 6.075, 8.384], [3.038, 3.697, 8.101], [6.128, 2.767, 7.804], [10.769, 8.834, 6.521], [6.214, 0.117, 6.08], [8.894, 6.218, 7.331], [3.044, 1.009, 10.062], [4.047, 10.838, 3.85], [7.016, 9.575, 2.594], [7.803, 3.985, 5.116], [0.188, 2.14, 9.978], [3.288, 7.052, 10.499], [3.828, 7.83, 2.441]], "La": [[9.228, 0.022, 0.644], [1.127, 9.59, 9.457], [9.702, 6.968, 3.789], [1.697, 0.326, 6.338], [8.281, 3.718, 10.559], [5.592, 9.762, 11.011], [6.436, 1.961, 2.237], [0.281, 5.501, 9.398], [7.953, 9.651, 8.155], [1.88, 1.664, 2.1], [0.313, 3.795, 5.946], [3.986, 3.998, 0.117], [6.194, 7.801, 5.5], [4.138, 3.381, 4.784], [2.32, 7.158, 6.504], [9.394, 1.333, 7.571], [8.568, 7.399, 10.776], [0.882, 9.407, 3.444], [9.963, 3.54, 2.188], [6.578, 5.797, 2.141]], "O": [[7.413, 7.234, 8.492], [6.834, 11.133, 1.173], [1.66, 5.064, 7.547], [8.514, 5.022, 3.436], [10.91, 1.52, 5.706], [10.835, 10.308, 5.036], [5.925, 2.176, 5.846], [2.087, 7.55, 8.985], [9.774, 1.159, 9.934], [8.707, 10.584, 2.957], [6.148, 3.771, 0.849], [5.129, 7.578, 9.81], [3.809, 1.675, 0.427], [10.824, 7.057, 7.604], [6.852, 0.817, 8.024], [4.344, 2.136, 8.845], [1.225, 0.849, 11.28], [2.44, 2.626, 6.467], [0.626, 3.427, 3.458], [3.865, 5.307, 9.402], [10.703, 8.409, 1.997], [6.472, 4.306, 9.141], [1.438, 0.623, 8.682], [1.944, 7.132, 2.642], [10.736, 0.999, 2.533], [9.619, 5.057, 5.779], [9.283, 5.472, 9.19], [4.094, 0.032, 5.764], [0.293, 7.712, 4.987], [3.52, 10.471, 9.989], [8.261, 0.084, 5.794], [4.338, 6.495, 0.955], [7.965, 9.743, 10.389], [8.601, 2.356, 4.068], [8.04, 3.18, 7.088], [3.172, 8.974, 4.139], [11.037, 3.066, 8.232], [10.254, 10.105, 8.028], [6.079, 10.425, 4.231], [7.595, 7.883, 3.572], [4.317, 1.415, 3.228], [1.373, 9.375, 7.056], [4.566, 6.992, 6.956], [2.249, 8.43, 0.359], [2.107, 3.106, 9.852], [4.747, 9.63, 2.075], [6.09, 9.667, 6.92], [10.948, 7.607, 10.608], [10.813, 3.566, 11.154], [11.217, 5.684, 2.168], [6.165, 3.987, 3.848], [6.902, 8.209, 1.042], [8.454, 2.122, 1.003], [2.233, 5.183, 4.874], [4.742, 4.221, 7.12], [1.8, 5.768, 11.327], [8.434, 5.482, 0.637], [4.97, 6.849, 3.648], [7.081, 5.673, 6.337], [2.055, 0.065, 3.751], [8.826, 8.054, 6.241], [3.075, 3.883, 2.317]]}}, "structure_relaxed_by_dft": {"cubic_cell_side_angstrom": 11.347, "positions_angstrom": {"Hf": [[1.66, 5.102, 3.009], [9.722, 0.528, 4.266], [0.578, 7.231, 0.932], [5.568, 6.088, 8.396], [3.042, 3.695, 8.075], [6.132, 2.796, 7.789], [10.754, 8.815, 6.52], [6.25, 0.161, 6.064], [8.882, 6.18, 7.303], [3.104, 1.016, 10.074], [4.043, 10.815, 3.898], [7.019, 9.588, 2.61], [7.788, 3.929, 5.091], [0.218, 2.124, 10.003], [3.246, 7.09, 10.489], [3.854, 7.782, 2.527]], "La": [[9.172, 0.053, 0.671], [1.105, 9.587, 9.454], [9.656, 6.966, 3.809], [1.737, 0.312, 6.37], [8.266, 3.724, 10.522], [5.586, 9.689, 11.02], [6.114, 1.934, 1.923], [0.268, 5.496, 9.38], [7.956, 9.654, 8.147], [1.849, 1.653, 2.164], [0.307, 3.749, 5.924], [3.884, 4.074, 0.089], [6.202, 7.782, 5.525], [4.175, 3.441, 4.752], [2.301, 7.137, 6.496], [9.406, 1.361, 7.578], [8.544, 7.386, 10.757], [0.892, 9.362, 3.461], [9.906, 3.547, 2.197], [6.577, 5.764, 2.122]], "O": [[7.382, 7.233, 8.439], [6.804, 11.103, 1.155], [1.648, 5.041, 7.53], [8.478, 5.026, 3.451], [10.994, 1.439, 5.761], [10.809, 10.251, 5.02], [6.033, 2.252, 5.807], [2.055, 7.527, 8.96], [9.8, 1.142, 9.949], [8.697, 10.602, 2.967], [6.08, 3.879, 0.698], [5.114, 7.579, 9.816], [3.996, 1.689, 0.411], [10.791, 7.034, 7.605], [6.862, 0.857, 8.01], [4.356, 2.136, 8.81], [1.324, 0.899, 11.322], [2.462, 2.623, 6.441], [0.622, 3.411, 3.443], [3.823, 5.333, 9.38], [10.682, 8.424, 1.997], [6.453, 4.337, 9.12], [1.47, 0.612, 8.73], [1.945, 7.14, 2.613], [10.749, 0.961, 2.509], [9.642, 5.041, 5.764], [9.255, 5.457, 9.178], [4.132, 0.075, 5.786], [0.285, 7.67, 4.993], [3.556, 10.465, 9.997], [8.288, 0.104, 5.784], [4.315, 6.563, 0.95], [7.954, 9.729, 10.389], [8.844, 2.416, 4.223], [8.071, 3.236, 7.15], [3.203, 8.934, 4.216], [11.061, 3.048, 8.259], [10.252, 10.09, 8.023], [6.097, 10.5, 4.215], [7.549, 7.889, 3.587], [4.219, 1.409, 3.256], [1.362, 9.353, 7.05], [4.552, 6.991, 6.952], [2.147, 8.464, 0.286], [2.137, 3.102, 9.843], [4.75, 9.589, 2.137], [6.119, 9.704, 6.889], [10.898, 7.591, 10.6], [10.832, 3.537, 11.187], [11.183, 5.697, 2.184], [6.195, 3.852, 3.709], [6.929, 8.185, 1.065], [8.352, 2.149, 1.019], [2.231, 5.181, 4.862], [4.738, 4.229, 7.097], [1.794, 5.778, 11.329], [8.464, 5.456, 0.644], [4.947, 6.722, 3.7], [7.082, 5.652, 6.261], [2.045, 0.019, 3.792], [8.82, 8.03, 6.219], [3.07, 3.906, 2.326]]}}, "run_times": ["melt and quench on the learned potential PET-MAD-S 1.6 (with VASP's single points, to correct its pressure), 5 runs (98 to 103 atoms): 4,587 to 21,232 s each on 4 vCPUs (AMD EPYC, Intel Xeon).", "r²SCAN+rVV10 relaxation in VASP, 6 runs (98 to 103 atoms): 554 to 2,080 s each on 16 vCPUs (AMD EPYC, Intel Xeon).", "r²SCAN response to a field in VASP, 4 runs (98 to 103 atoms): 2,060 to 3,703 s each on 16 vCPUs (AMD EPYC, Intel Xeon).", "r²SCAN response to a field in VASP (again, by damped steps, as the Born charges had missed their sum rule), 2 runs (98 atoms): 1,827 to 5,040 s each on 16 vCPUs (AMD EPYC, Intel Xeon).", "r²SCAN+rVV10 force constants in VASP, 4 runs (98 to 103 atoms): 771 to 2,545 s each on 16 vCPUs (AMD EPYC, Intel Xeon).", "r²SCAN+rVV10 elastic constants in VASP, 6 runs (98 to 103 atoms): 1,272 to 6,856 s each on 16 vCPUs (AMD EPYC, Intel Xeon).", "HSE06 levels in VASP, 4 runs (98 to 103 atoms): 362 to 564 s each on 16 vCPUs (AMD EPYC, Intel Xeon).", "r²SCAN optical spectrum in VASP, 4 runs (98 to 103 atoms): 865 to 2,840 s each on 16 vCPUs (AMD EPYC, Intel Xeon).", "melt and quench on the learned potential PET-MAD-S 1.6 (98 atoms): 5,265 s on 4 vCPUs (AMD EPYC)."]}